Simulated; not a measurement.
{"formula": "Sr3Rh4Sb4", "space_group": "I-43m", "property": "electric field gradients and quadrupole couplings", "method": {"name": "r²SCAN", "program": "dft", "known_error": "In our tests on 74 crystals, none a known magnet or with a U, 83 quadrupole couplings lay typically 10% from the measured ones, but small ones can be far off, and in four salts with nearly degenerate d orbitals Fe's Mössbauer splittings were mostly 1.6 to 3 times too large."}, "notes": ["The gradients are for atoms at rest. Vzz is the tensor's principal value of largest size. A coupling is the size of eQVzz/h, for the isotope's tabulated quadrupole moment Q (Stone, IAEA, INDC(NDS)-0833, 2021).", "Spin–orbit coupling is left out, which can move the gradients at and beside Sb. In our tests it moved some heavy elements' by next to nothing, and Bi's in Bi₂Se₃ by over half.", "The gradients are those of the magnetic state, whose order, uneven filling of the orbitals or slight distortion can give a site a gradient or an asymmetry that the structure's symmetry forbids. Where it makes a site's atoms differ, the largest is given. An NQR line leaves out the hyperfine field of that order, which would split it.", "The remaining notes are on the crystal's structure and ground state.", "The magnetic orders were compared without spin–orbit coupling, which is strong on Rh, and can change which is lowest."], "caution": "Some of these results are doubtful; see the notes after them.", "values": {"sites": {"Sr": {"Vzz_1e21_V_per_m2": -12.7, "asymmetry": 0.0, "isotope": "87Sr", "quadrupole_coupling_size_MHz": 93.7, "highest_NQR_line_MHz": 15.6}, "Rh": {"Vzz_1e21_V_per_m2": -0.44, "asymmetry": 0.0}, "Sb": {"Vzz_1e21_V_per_m2": -15.1, "asymmetry": 0.0, "Vzz_axis": "along ⟨111⟩ (towards a neighbouring Rh)", "isotope": "121Sb", "quadrupole_coupling_size_MHz": 198, "highest_NQR_line_MHz": 59.4}}}, "structure": {"cell": {"a": 8.12}, "sites": [["Sr", "6b", 0, 0.5, 0.5], ["Rh", "8c", 0.133, 0.133, 0.133], ["Sb", "8c", 0.3138, 0.3138, 0.3138]], "relaxed_in": "r²SCAN", "starting_structure": "a calculated one from the Alexandria database"}, "ground_state": {"method": "r²SCAN", "program": "dft", "energy_above_hull_meV_per_atom": 45, "magnetic_order": "ferromagnetic", "kind_of_order_is_decided_in_this_method": false}, "notes_on_the_results": {"notes": ["Among the atoms of Sb, Vzz lies along 4 different directions.", "By Löwdin's projections, Sb's p orbital along the axis of Vzz holds 1.20 electrons, and the two across it 1.14 each on average. These counts move charge from anions to cations, so they compare only between sites with like neighbours, and to about 0.03 electron. In our tests an imbalance of under 0.2 electron followed the gradient poorly.", "At Sr and Rh, a coarser mesh of k-points may change the gradient by up to a quarter, or by 0.04 × 10²¹ V/m² where it is small.", "The remaining notes are on the crystal's structure and ground state.", "Another structure of this formula, one from Alexandria in space group Immm, lies 19 meV per atom below the crystal.", "The magnetic order is undecided, since the lowest states are too close to rank with confidence. DFT often gives a metal weak moments that the real one lacks, so this one's may not be real."]}, "run_times": {"this_property": ["r²SCAN single point with electric field gradients (11 atoms, 9×9×9 k-mesh, spin-polarised): 32 s on 16 vCPUs (Intel Xeon).", "r²SCAN single point with electric field gradients (11 atoms, 7×7×7 k-mesh, spin-polarised): 78 s on 4 vCPUs (Intel Xeon).", "r²SCAN single point (11 atoms, 7×7×7 k-mesh, spin-polarised): 97 s on 4 vCPUs (Intel Xeon).", "Together these used 20 vCPU-minutes."]}}